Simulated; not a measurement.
{"material": "rutile TiO₂, as a (100) film clamped to the lattice of WO₂", "wanted": "its permittivity, soft modes and gap, as a capacitor's dielectric", "series": ["rutile TiO₂, as a (hkl) film clamped to the lattice of WO₂: the film's plane changes", "rutile TiO₂, as a (100) film clamped to the lattice of an electrode: the electrode changes", "rutile TiO₂, as a (100) film strained towards the lattice of WO₂: the share of the misfit changes"], "method": "Plane-wave PAW DFT in VASP 6.6.1 (a patched build, r10), at 0 K and without spin, in a neutral periodic cell, Ti₈O₁₆. It has a cutoff of 600 eV, mostly the GW potentials, a correction for Pulay stress, and 16 k-points, moved a quarter of a step off Γ. The learned potential PET-MAD searched for distortions from 33 shaken starts, and PBEsol relaxed its lowest minimum. Each functional relaxed the atoms and the lattice itself, and went on downhill wherever a vibration at Γ was unstable, alone or with a strain, whose stiffness was taken from the learned potential. So only distortions with this cell's period were tried. The film is a bulk cell with no surfaces, which can stretch and shear out of its plane. Its strain is counted from the stress-free cell's lattice in the same functional, made tetragonal at its own volume, and is positive in tension. The electrode gives only its lattice, which is relaxed in that functional without spin, in a cell that lets its W atoms pair. The misfit is between the two crystals' lattices, each averaged to its ideal phase's symmetry. Force constants are by central differences: along all 69 directions in PBEsol, and along the soft and polar ones (11 in r²SCAN+rVV10 and 15 in the LDA) in the others, with PBEsol's between the rest. Optical permittivities and Born charges are by perturbation theory, which VASP doesn't have for meta-GGAs. So each permittivity that is labelled r²SCAN+rVV10 has that functional's structure and forces, but PBEsol's optical part and Born charges on that structure. For fields of 1 MV/cm, the atoms are relaxed at fixed strain under the field's forces on their zero-field Born charges, with the symmetry that the field leaves. Gaps are on a finer mesh through Γ. A hybrid's is for the r²SCAN+rVV10 structure, as PBEsol's gap there plus the hybrid's change from it on a coarse mesh. The dielectric-dependent hybrid is PBE0 with its share of exact exchange set to 1 over PBEsol's mean optical permittivity there.", "definitions": "Permittivities are relative and at fixed strain, for one domain with classical ions at 0 K, and have no part from moving walls, hopping defects or carriers. a, b and c are the conventional axes of the ideal rutile structure, as this cell deforms them. Where it shears them, values along a, b and c are along the three perpendicular directions that lie nearest to them. A mean is a third of the trace. A numerical range is for every force constant being 0.1 eV/Å² stiffer or softer, and a permittivity is given as over a value where a direction that carries a dipole is too flat to resolve. The permittivity between two fields is the change in electric displacement over the change in field, each applied to the relaxed cell. An axis's soft mode is the lowest transverse vibration that gives at least a tenth of the ions' permittivity along it, or else the one that gives most. Where several give about a tenth, a slight change in the forces can change which that is. Even with no strain, a film's plane can split equal vibrations, and so their share. A negative frequency is an imaginary one. A polar distortion is one that allows a polarisation which the ions on their ideal sites wouldn't, and may be only a dopant's off-centring. Shifts are from the nearest ideal sites, less the anions' mean shift. Their polarisation has no part from the electrons, and includes that of the atoms that move around a dopant or vacancy, which isn't ferroelectricity. Space groups hold within 0.012 Å, and coordinations are Hoppe's effective ones. A cell's framework is the bonds of the cations on Ti's sites, up to 1.3 times each one's mean length. The cell counts as its phase while it keeps most of the ideal framework's bonds, gains few others, and keeps roughly its shape, so it may be tilted, distorted, or rebuilt around a dopant.", "known_errors": ["Against measurements, where the first method is judged by marks that were set beforehand. In these checks alone, a cell with any polar distortion counts as having a 1/ε of 0, since none of the measured crystals is ferroelectric.", "1/ε of rutile, anatase, SnO₂ and GeO₂ at room temperature, in r²SCAN+rVV10, PBEsol and the LDA: 7 values are off by a mean 27%, 31% and 21%, or with signs −23%, −31% and −19% (mark 20%). That misses.", "1/ε of rutile, titanates and BaZrO₃ under 50 K, in r²SCAN+rVV10, PBEsol and the LDA: 6 values are off by a mean 32%, 49% and 31%, or with signs −27%, −49% and −2.7% (mark 20%). That misses.", "1/ε between undoped oxides or their axes, in r²SCAN+rVV10, PBEsol and the LDA: 20 changes are off by 23%, 24% and 26% of their mean size (mark 50%); the sign is right in 20, 20 and 20 of 20 (mark 80%). That passes. Scored again afterwards, with each polar cell's own permittivity: 20 changes are off by 24%, 26% and 26% of their mean size; the sign is right in 20, 19 and 20 of 20.", "Anatase's soft mode under strain, with no measurement on strained rutile, in r²SCAN+rVV10, PBEsol and the LDA: 3 changes are off by 113%, 121% and 62% of their mean size (mark 50%); the sign is right in 3, 3 and 3 of 3 (mark 100%). That misses.", "SrTiO₃'s permittivity between ±1 MV/cm at room temperature, from a fit that is probably extrapolated, and which of two directions in rutile a field lowers more, in r²SCAN+rVV10, PBEsol and the LDA: 1 value is off by 39%, 54% and 17%, or with signs 39%, 54% and 17% (mark 30%); the sign is right in 1, 1 and 1 of 1 (mark 100%). That misses.", "Undoped oxides' soft modes at room temperature, in r²SCAN+rVV10, PBEsol and the LDA: 11 values are off by a mean 17%, 27% and 15%, or with signs −14%, −27% and −9% (mark 15%). That misses.", "Lattice constants from rutile to RuO₂, IrO₂ and SnO₂, in r²SCAN+rVV10, PBEsol and the LDA: 6 changes are off by 10%, 17% and 16% of their mean size (mark 20%); the sign is right in 6, 6 and 6 of 6 (mark 100%). That passes.", "Undoped oxides' lattice constants at room temperature, in r²SCAN+rVV10, PBEsol and the LDA: 12 values are off by a mean 0.2%, 0.3% and 1.2%, or with signs −0.2%, −0.3% and −1.2% (mark 0.5%). That passes.", "Undoped oxides' optical permittivity, which for the first method is PBEsol's on its structure, in r²SCAN+rVV10, PBEsol and the LDA: 7 values are off by a mean 15%, 16% and 15%, or with signs 15%, 16% and 15% (mark 10%). That misses.", "Undoped oxides' gaps, mostly optical ones, in HSE06, the dielectric-dependent hybrid, r²SCAN+rVV10, PBEsol and the LDA: 18 values are off by a mean 8%, 6%, 29%, 42% and 40%, or with signs −2.6%, 3.0%, −29%, −42% and −40% (mark 10%); 11 changes are off by 38%, 20%, 38%, 48% and 43% of their mean size (mark 50%); the sign is right in 10, 11, 10, 9 and 10 of 11 (mark 80%). That passes.", "Undoped rutile TiO₂ is much too soft here. Its permittivity in r²SCAN+rVV10 is about 270 along a and 440 along c, against a measured 90 and 167 at room temperature, and 115 and 251 at 4 K (Samara and Peercy). So it probably turns polar too readily with strain or dopants. In PBEsol even the stress-free crystal distorts, by its vibration at (½, ½, ¼), which the real one doesn't.", "A ferroelectric cell's permittivity is that of one frozen domain. So a dopant or strain that makes it more polar can lower it here, and yet raise it at room temperature, by bringing the Curie point nearer. No such permittivity has a check against measurements.", "A finer k-mesh moved a soft mode's force constant by up to 0.1 eV/Å² in rutile, anatase and SrTiO₃, which is about 3% of a permittivity of 100, and 30% of one of 1,000. Equivalent axes can differ by as much. Four cases were repeated whole on finer meshes, which moved their gaps by under 1%.", "In the first 63 repeats in Quantum ESPRESSO, with other potentials, PBEsol's 1/ε differed by a median 3%. Soft crystals differed more: KTaO₃'s permittivity was about 330 here and 2,500 there, and BaO's 109 and 75.", "The learned potential slightly favours polar forms. Of the first 135 cells that were searched again from another seed, two ended lower, by 1 and 4 meV per formula unit. "], "static_permittivity_normal_to_the_film": {"r²SCAN+rVV10": 66.5, "PBEsol": 61.6, "LDA": 79.8}, "static_permittivity_along_a_b_c": {"r²SCAN+rVV10": [66.5, 102, 126], "PBEsol": [61.6, 87.5, 141], "LDA": [79.8, 148, 170]}, "mean_static_permittivity": {"r²SCAN+rVV10": 98.4, "PBEsol": 96.7, "LDA": 133}, "optical_permittivity_along_a_b_c": {"PBEsol on the r²SCAN+rVV10 structure": [6.47, 6.9, 8.59], "PBEsol": [6.36, 6.76, 8.48], "LDA": [6.7, 7.2, 8.84]}, "normal to the film": {"static_permittivity's_numerical_range": {"r²SCAN+rVV10": [65.0, 68.2], "PBEsol": [60.2, 63.1], "LDA": [77.8, 82.0]}, "permittivity_between_fields_of_±1_MV_per_cm": {"r²SCAN+rVV10": 68.1, "PBEsol": 62.8, "LDA": 84.4}, "polarisation_gained_in_each_field_uC_per_cm2": {"r²SCAN+rVV10": [5.94, 5.94], "PBEsol": [5.47, 5.47], "LDA": [7.38, 7.38]}, "energy_stored_in_each_field_J_per_cm3": {"r²SCAN+rVV10": [3.0, 3.0], "PBEsol": [2.75, 2.75], "LDA": [3.8, 3.8]}}, "soft_mode_along_a_b_c_per_cm": {"r²SCAN+rVV10": [134, 129, 195], "PBEsol": [135, 131, 181], "LDA": [165, 128, 174]}, "its_share_of_the_ions'_permittivity": {"r²SCAN+rVV10": [0.1, 0.25, 0.94], "PBEsol": [0.17, 0.27, 0.92], "LDA": [0.7, 0.33, 0.97]}, "the_cell's_lowest_and_highest_optical_vibration_per_cm": {"PBEsol": [52, 795]}, "gap_eV": {"r²SCAN+rVV10": 2.56, "PBEsol": 2.19, "LDA": 2.11, "HSE06": 3.7, "dielectric-dependent hybrid": 3.41}, "dielectric-dependent_hybrid's_share_of_exact_exchange": 0.137, "space_group": {"r²SCAN+rVV10": "C2, barely polar", "PBEsol": "C2, barely polar", "LDA": "C2, barely polar"}, "a_b_c_A": {"r²SCAN+rVV10": [4.538, 4.887, 2.772], "PBEsol": [4.561, 4.89, 2.769], "LDA": [4.472, 4.86, 2.755]}, "angles_deg": {"r²SCAN+rVV10": [90.0, 90.0, 89.9], "PBEsol": [90.0, 90.0, 89.8], "LDA": [90.0, 90.0, 90.0]}, "volume_per_formula_unit_A3": {"r²SCAN+rVV10": 30.74, "PBEsol": 30.87, "LDA": 29.93}, "mean_polar_shift_of_Ti_along_a_b_c_A": {"r²SCAN+rVV10": [0.0, 0.0, -0.001], "PBEsol": [0.0, 0.0, -0.002], "LDA": [0.0, 0.0, -0.001]}, "polarisation_of_the_ions'_shifts_by_formal_charges_uC_per_cm2": {"r²SCAN+rVV10": 0.2, "PBEsol": 0.4, "LDA": 0.2}, "as_a_film": {"normal_along_a_b_c": [1.0, 0.0, 0.0], "electrode's_a_c_A": {"r²SCAN+rVV10": [4.887, 2.772], "PBEsol": [4.89, 2.769], "LDA": [4.86, 2.755]}, "strain_of_a_c_that_sets_the_plane_percent": {"r²SCAN+rVV10": [6.62, -6.06], "PBEsol": [6.46, -5.8], "LDA": [6.77, -5.62]}, "mean_stress_in_the_plane_GPa": {"r²SCAN+rVV10": -9.7, "PBEsol": -8.6, "LDA": -8.2}, "energy_over_the_stress-free_cell_meV_per_formula_unit": {"r²SCAN+rVV10": 193.0, "PBEsol": 167.1, "LDA": 167.9}}, "what_explains_them_in_r²SCAN+rVV10": {"by_element": {"Ti": {"mean_bond_A": 1.929, "shortest_bond_A": 1.854, "coordination": 5.7, "largest_shift_A": 0.13, "mean_PBEsol_born_charge_along_a_b_c_e": [5.29, 5.86, 7.56]}, "O": {"largest_shift_A": 0.12, "mean_PBEsol_born_charge_along_a_b_c_e": [-2.64, -2.93, -3.78]}}, "framework's_bonds": {"ideal": 48, "lost": 0, "new": 0}, "valence_edge": {"over_the_mean_potential_at_the_oxygen_cores_eV": 122.4, "elements'_shares": {"O": 0.93, "Ti": 0.07}}, "conduction_edge": {"over_the_mean_potential_at_the_oxygen_cores_eV": 124.96, "elements'_shares": {"Ti": 0.92, "O": 0.08}}}, "changes": {"from": "rutile TiO₂, as a (100) film at 0% biaxial strain", "1000 over the static permittivity normal to the film": {"r²SCAN+rVV10": 11.3, "PBEsol": 12.8, "LDA": 7.4, "methods_agree_on_the_sign": "yes"}, "1000 over the mean static permittivity": {"r²SCAN+rVV10": 7.1, "PBEsol": 8.3, "LDA": 3.4, "methods_agree_on_the_sign": "yes"}, "the permittivity between fields of ±1 MV/cm normal to the film": {"r²SCAN+rVV10": -142.9, "PBEsol": -201.2, "LDA": -91.6, "methods_agree_on_the_sign": "yes"}, "the gap, in eV": {"r²SCAN+rVV10": 0.35, "PBEsol": 0.32, "LDA": 0.27, "HSE06": 0.3, "dielectric-dependent hybrid": 0.41, "methods_agree_on_the_sign": "yes"}}, "r²SCAN+rVV10_structure": {"cell_A": [[4.538, 4.894, 0.0], [4.538, -4.881, 0.0], [-4.538, -0.006, -5.544]], "fractional_positions": {"Ti": "0.3595 0.8620 0.7501; 0.1281 0.6081 0.2502; 0.8906 0.3881 0.7501; 0.2625 0.2352 0.5002; 0.6221 0.1421 0.2502; 0.9814 0.9977 0.0000; 0.7377 0.7650 0.5002; 0.5186 0.5023 0.0000", "O": "0.3590 0.1780 0.7527; 0.3890 0.5692 0.7478; 0.0507 0.7323 0.4969; 0.4468 0.7685 0.5022; 0.1423 0.3207 0.2516; 0.1067 0.9254 0.2476; 0.1996 0.5184 0.0021; 0.8937 0.0748 0.7527; 0.8587 0.6785 0.7478; 0.5554 0.2337 0.5022; 0.9462 0.2647 0.4969; 0.6093 0.4309 0.2516; 0.3025 0.9837 0.0021; 0.6939 0.0154 0.9985; 0.6409 0.8223 0.2476; 0.8045 0.4830 0.9985"}}, "run_times": ["a search with the learned potential PET-MAD, 3 runs (12 to 24 atoms): 47 to 69 s each on 16 vCPUs (AMD EPYC).", "PBEsol relaxation in VASP, 7 runs (12 to 24 atoms): 225 to 577 s each on 16 vCPUs (AMD EPYC, Intel Xeon).", "PBEsol forces on displaced atoms in VASP, 15 runs (24 atoms): 512 to 1,142 s each on 16 vCPUs (AMD EPYC, Intel Xeon).", "r²SCAN+rVV10 relaxation in VASP, 6 runs (12 to 24 atoms): 629 to 1,492 s each on 16 vCPUs (AMD EPYC, Intel Xeon).", "PBEsol permittivity and Born charges by perturbation theory in VASP, 3 runs (24 atoms): 1,109 to 1,226 s each on 16 vCPUs (AMD EPYC).", "r²SCAN+rVV10 forces on displaced atoms in VASP, 7 runs (24 atoms): 684 to 850 s each on 16 vCPUs (AMD EPYC, Intel Xeon).", "r²SCAN+rVV10 relaxation under constant forces in VASP, 2 runs (24 atoms): 550 to 1,522 s each on 16 vCPUs (AMD EPYC).", "r²SCAN+rVV10 levels on a fine mesh in VASP (24 atoms): 618 s on 16 vCPUs (AMD EPYC).", "PBEsol relaxation under constant forces in VASP (24 atoms): 352 s on 16 vCPUs (AMD EPYC).", "PBEsol levels on a fine mesh in VASP, 3 runs (24 atoms): 283 to 295 s each on 16 vCPUs (AMD EPYC).", "LDA relaxation in VASP, 4 runs (12 to 24 atoms): 205 to 877 s each on 16 vCPUs (AMD EPYC, Intel Xeon).", "LDA forces on displaced atoms in VASP, 5 runs (24 atoms): 237 to 716 s each on 16 vCPUs (AMD EPYC, Intel Xeon).", "LDA permittivity and Born charges by perturbation theory in VASP (24 atoms): 1,090 s on 16 vCPUs (AMD EPYC).", "LDA relaxation under constant forces in VASP (24 atoms): 410 s on 16 vCPUs (AMD EPYC).", "LDA levels on a fine mesh in VASP (24 atoms): 295 s on 16 vCPUs (AMD EPYC).", "HSE06 single point in VASP, 2 runs (24 atoms): 565 to 667 s each on 32 vCPUs (AMD EPYC).", "dielectric-dependent hybrid single point in VASP (24 atoms): 593 s on 32 vCPUs (AMD EPYC)."]}